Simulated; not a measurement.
{"property": "core-level binding energies and their shifts (XPS)", "surface": "α-cristobalite SiO₂(101) with 4.9 single silanols per nm²", "species": "What this step leaves on the surface.", "step": "Neutral ligand's displacement, on α-cristobalite SiO₂(101) with 4.9 single silanols per nm²: a surface O displaces CO from Cr(CO)₆", "equation": "Cr(CO)₆ → Cr(CO)₅* + CO", "notation": "A star marks what is bound to the surface. CO is carbonyl.", "molecules": ["Cr(CO)₆, hexacarbonylchromium", "CO, carbon monoxide"], "structure_from": "r²SCAN+rVV10 in our DFT code relaxed it, after a search with a learned potential. In that functional the step's energy is +0.65 eV, where a negative one is downhill. That doesn't show that the step occurs, and the product may have lower forms.", "series": ["Core levels after a step on several surfaces: a surface X displaces CO from Cr(CO)₆, changing the surface", "Core levels after a step on α-cristobalite SiO₂(101) with 4.9 single silanols per nm²: a surface O displaces CO from M(CO)₆, changing the central atom M"], "slab": "The slab was cut from the bulk crystal, with two sheets of tetrahedra. Its lowest layers are held at the bulk's places, and their cut bonds are capped with H. Its top was annealed with the learned potential PET-MAD-S 1.6, and r²SCAN+rVV10 then chose among several forms. Here its cell has 69 O, 32 Si, 16 H, Cr and 5 C in all, on 1.63 nm², which makes 0.61 of the added species per nm².", "definition": "A binding energy is the energy that takes one electron out of that atom's core shell, with the other electrons relaxed and the nuclei held, as in the main line of an X-ray photoelectron spectrum (XPS). It counts from the clean face's vacuum level, with the substrate's own lines held where they are on the clean face, as spectra are aligned in practice. A measured spectrum counts from the sample's Fermi level, and so lies several eV lower, so it's the distances between the lines here, the substrate's included, that compare with one. A shift is this line less the other, so that a positive one is a higher binding energy. Its initial-state part is the change in the depth of the shell's Kohn–Sham level without a hole, and its final-state part is the rest, which is negative where the hole is better screened. Satellites, multiplets and vibrations are left out.", "method": "Plane-wave PAW DFT in VASP 6.6.1, in r²SCAN, HSE06 and PBEsol, all on that one structure, with a cutoff of 450 eV, real-space projectors, Gaussian smearing of 0.05 eV, the Γ point, and the Coulomb kernel cut off across the vacuum. The PAW files are O, Si_GW, H, Cr_sv and C. Each energy is the difference of two self-consistent total energies, with and without the hole (ΔSCF). The hole is spherical and has no spin, and the rest of the core is frozen. The runs have no spin. The electron leaves the slab. Our own classical correction turns the thin slab, with a hole in every cell, into a thick solid with one hole. It treats the hole as a charge in a layered dielectric (after Komsa and Pasquarello, Phys. Rev. Lett. 110, 095505, 2013), whose permittivity is the slab's own answer to a field in r²SCAN. With a hole the bands' fillings are held, with few or no empty bands, so VASP's warnings of too few bands and of their order are expected. The energy is minimised until a step gains under 3 meV, or for at most 16 steps (twice, if those still gain over 30), in PBEsol from the ground state's orbitals, and then in each other functional from the last one's. That aims at the state which grows out of the ground state, though where the hole pulls an empty level down, electrons can drift into it. Charges are Bader's, from critic2, and count the hole's own. They're only a rough guide to a shift, since a hole makes its atom's basin swell, and the border between two atoms of one element moves easily. So a species' gain of Bader electrons overstates what the hole draws from the slab, most of all where its atom is bonded to the surface. A bond here is a distance within about 0.4 Å of the sum of two covalent radii.", "scale": "The calculation gives only differences, so each functional is made to match one measured line of each element, which no shift depends on: Cr 2p3/2 at 574.26 eV from the Fermi level in chromium (as given by NIST Technical Note 1289), with HSE06 made to match r²SCAN on Cr(CO)6 gas instead; O 1s at 539.9 eV in H2O gas (as given by Ozaki et al., 2016); C 1s at 290.84 eV in CH4 gas (as given by Wang and Chong, 2025); Si 2p3/2 at 107.1 eV in SiH4 gas (our estimate from the 107.3 eV that Ozaki et al., 2016 give for Si 2p, which we take for the doublet's centre). ", "known_errors": "Our lab check was on OH, water and small molecules on oxides, half of them on TiO₂. r²SCAN missed 14 measured shifts between two lines of one element in one sample by 0.30 eV on average, or 11% of their mean size (HSE06 by 0.31 eV and PBEsol by 0.29 eV), and by 1.1 at most, and had the right sign in 14 of the 14 of 0.2 eV or more. It missed 4 distances between lines of unlike elements by 0.34 eV on average, or 0.16% (HSE06 by 0.26 eV and PBEsol by 0.53 eV), and by 0.5 at most. That met our own marks. It had no case like this one, with such a species on this sort of substrate, so these values' errors may be larger. A transition metal's own line in a compound is less sure: r²SCAN missed 6 measured shifts of Ti, Cr, Fe and Co between gases by 0.45 eV on average, or 18% (HSE06 by 0.30 eV). The scale of Cr is set in a metallic crystal, and carries over to other materials less well. On such scales r²SCAN's binding energies of gases were off from measurements by -0.1 to +0.1 eV for Sn, -1.2 to -0.3 eV for Ti, -1.1 to -0.3 eV for Cr, +0.3 to +0.4 eV for Fe and +0.2 to +0.9 eV for Co (at most 0.3%), and no other element was tested. A distance between such a line and another element's has that error too, and shifts between like compounds should be surer. On the molecules by which we chose the PAW files, r²SCAN's shifts differed on average from those of all-electron PySCF, whose whole core relaxes, by 0.07 eV for Cr (1%; 2 molecules; 0.01 eV in the final-state part alone), 0.03 eV for O (2%; 8 molecules; 0.05 eV in the final-state part alone), 0.05 eV for C (1%; 10 molecules; 0.03 eV in the final-state part alone) and 0.18 eV for Si (7%; 6 molecules; 0.11 eV in the final-state part alone). In tests on a few insulators and semiconductors, a line moved by 0.03 eV on average and 0.16 at most with the holes twice as far apart, at the same coverage (21 holes, in PBEsol); by 0.03 eV on average and 0.10 at most with a thicker slab (9 holes, in PBEsol); by 0.01 eV on average and 0.08 at most with a finer k-mesh (15 holes, in PBEsol); by 0.03 eV on average and 0.13 at most with a cutoff of 600 eV and exact projectors (9 holes, in r²SCAN). Between our thin slabs of one compound, the distance of the substrate's own lines from each other varies by up to about 0.4 eV (0.7 in SrTiO₃). No shift of a surface species from a free molecule was checked against measurements, and such a one also has the error of the face's vacuum level. The lines are for this coverage, and include the field of the species in the other cells. In three PBEsol tests outside metals, a quarter of the coverage moved a line by 0.14 to 0.37 eV, or 14 to 27% of the species' change to the vacuum level. A line also depends on its structure: bonds 0.02 Å shorter moved one molecule's Hf 4f by 0.22 eV.", "substrate": {"about": "Its own lines are of a hole on one atom near the clean slab's middle, which is only 4 Å under its outermost atoms, moved by their initial-state shifts to the mean of that element's atoms there.", "binding_energy_eV": {"Si 2p3/2": {"r²SCAN": 108.64, "HSE06": 108.69, "PBEsol": 108.4}, "O 1s": {"r²SCAN": 537.97, "HSE06": 537.95, "PBEsol": 537.94}}, "electronic_permittivity_in_the_slab's_middle_in_r²SCAN": 2.2, "change_of_the_vacuum_level_from_the_clean_face's_in_r²SCAN_eV": 0.32}, "lines": [{"line": "Cr 2p3/2", "atom": "Cr1", "which_is": "Cr in C5CrO5, bonded to 5 C, and to O of the surface", "atoms_like_it_with_itself": 1, "bond_lengths_ang": {"C": [1.83, 1.87, 1.89, 1.89, 1.91], "surface O": [2.19]}, "height_over_the_clean_face's_outermost_heavy_atom_ang": 1.7, "binding_energy_eV": {"r²SCAN": 580.52, "HSE06": 580.51, "PBEsol": 580.55}, "shifts": [{"from": "free Cr(CO)6's Cr bonded to 6 C", "eV": {"r²SCAN": -1.14, "HSE06": -1.15, "PBEsol": -1.15}, "initial-state_part_in_r²SCAN_eV": -0.58, "final-state_part_in_r²SCAN_eV": -0.56}], "in_r²SCAN": {"bader_charge_without_and_with_the_hole_e": [1.24, 1.06], "species'_gain_of_bader_electrons_with_the_hole": 0.09, "correction_for_the_hole's_images_already_included_eV": 2.28}}, {"line": "O 1s", "atom": "O2", "which_is": "O in C5CrO5, bonded to C", "atoms_like_it_with_itself": 1, "bond_lengths_ang": {"C": [1.15]}, "height_over_the_clean_face's_outermost_heavy_atom_ang": 4.4, "binding_energy_eV": {"r²SCAN": 538.25, "HSE06": 538.23, "PBEsol": 538.24}, "shifts": [{"from": "the substrate's own line", "eV": {"r²SCAN": 0.28, "HSE06": 0.28, "PBEsol": 0.29}, "initial-state_part_in_r²SCAN_eV": 0.81, "final-state_part_in_r²SCAN_eV": -0.53}, {"from": "free Cr(CO)6's O bonded to C", "eV": {"r²SCAN": -1.66, "HSE06": -1.67, "PBEsol": -1.66}, "initial-state_part_in_r²SCAN_eV": -1.13, "final-state_part_in_r²SCAN_eV": -0.53}], "in_r²SCAN": {"bader_charge_without_and_with_the_hole_e": [-1.17, -0.68], "species'_gain_of_bader_electrons_with_the_hole": 0.08, "correction_for_the_hole's_images_already_included_eV": 2.34}}, {"line": "O 1s", "atom": "O3", "which_is": "O in C5CrO5, bonded to C", "atoms_like_it_with_itself": 4, "bond_lengths_ang": {"C": [1.15]}, "hydrogen_bonds": ["accepted from O, 1.94 Å from the H"], "height_over_the_clean_face's_outermost_heavy_atom_ang": 1.5, "binding_energy_eV": {"r²SCAN": 538.83, "HSE06": 538.82, "PBEsol": 538.8}, "shifts": [{"from": "the substrate's own line", "eV": {"r²SCAN": 0.86, "HSE06": 0.87, "PBEsol": 0.86}, "initial-state_part_in_r²SCAN_eV": 1.56, "final-state_part_in_r²SCAN_eV": -0.7}, {"from": "free Cr(CO)6's O bonded to C", "eV": {"r²SCAN": -1.08, "HSE06": -1.09, "PBEsol": -1.09}, "initial-state_part_in_r²SCAN_eV": -0.38, "final-state_part_in_r²SCAN_eV": -0.7}], "in_r²SCAN": {"bader_charge_without_and_with_the_hole_e": [-1.18, -0.71], "species'_gain_of_bader_electrons_with_the_hole": 0.08, "range_of_the_like_atoms'_initial-state_shifts_from_this_one_eV": [-0.06, 0.05], "correction_for_the_hole's_images_already_included_eV": 2.25}}, {"line": "C 1s", "atom": "C4", "which_is": "C in C5CrO5, bonded to O and Cr", "atoms_like_it_with_itself": 1, "bond_lengths_ang": {"O": [1.15], "Cr": [1.83]}, "height_over_the_clean_face's_outermost_heavy_atom_ang": 3.4, "doubt": "Its energy was slow to settle, probably as electrons drifted into a level that the hole pulls down. So every functional's value may include some or all of that transfer, and a measured line may be split, or lie higher. ", "binding_energy_eV": {"r²SCAN": 291.97, "HSE06": 292.32, "PBEsol": 291.98}, "shifts": [{"from": "free Cr(CO)6's C bonded to O and Cr", "eV": {"r²SCAN": -1.59, "HSE06": -1.6, "PBEsol": -1.59}, "initial-state_part_in_r²SCAN_eV": -0.95, "final-state_part_in_r²SCAN_eV": -0.64}], "in_r²SCAN": {"bader_charge_without_and_with_the_hole_e": [0.88, 0.3], "species'_gain_of_bader_electrons_with_the_hole": 0.09, "correction_for_the_hole's_images_already_included_eV": 2.3}}, {"line": "C 1s", "atom": "C5", "which_is": "C in C5CrO5, bonded to O and Cr", "atoms_like_it_with_itself": 4, "bond_lengths_ang": {"O": [1.15], "Cr": [1.89]}, "height_over_the_clean_face's_outermost_heavy_atom_ang": 1.1, "doubt": "Its energy was slow to settle, probably as electrons drifted into a level that the hole pulls down. So every functional's value may include some or all of that transfer, and a measured line may be split, or lie higher. ", "binding_energy_eV": {"r²SCAN": 292.36, "HSE06": 292.74, "PBEsol": 292.34}, "shifts": [{"from": "free Cr(CO)6's C bonded to O and Cr", "eV": {"r²SCAN": -1.2, "HSE06": -1.18, "PBEsol": -1.22}, "initial-state_part_in_r²SCAN_eV": -0.49, "final-state_part_in_r²SCAN_eV": -0.71}], "in_r²SCAN": {"bader_charge_without_and_with_the_hole_e": [0.91, 0.36], "species'_gain_of_bader_electrons_with_the_hole": 0.08, "range_of_the_like_atoms'_initial-state_shifts_from_this_one_eV": [0.0, 0.07], "correction_for_the_hole's_images_already_included_eV": 2.26}}, {"line": "O 1s", "atom": "O6", "which_is": "surface O bonded to H and Si, and to Cr of the species", "atoms_like_it_with_itself": 1, "bond_lengths_ang": {"H": [0.98], "Si": [1.65], "species Cr": [2.19]}, "hydrogen_bonds": ["donated to O, 2.07 Å from the H"], "height_over_the_clean_face's_outermost_heavy_atom_ang": -0.3, "binding_energy_eV": {"r²SCAN": 538.85, "HSE06": 538.81, "PBEsol": 538.78}, "shifts": [{"from": "the substrate's own line", "eV": {"r²SCAN": 0.88, "HSE06": 0.86, "PBEsol": 0.84}, "initial-state_part_in_r²SCAN_eV": 0.86, "final-state_part_in_r²SCAN_eV": 0.02}], "in_r²SCAN": {"bader_charge_without_and_with_the_hole_e": [-1.48, -0.92], "correction_for_the_hole's_images_already_included_eV": 2.08}}], "agreement_of_the_functionals": {"shifts_whose_sign_they_agree_on": 8, "shifts_whose_sign_they_disagree_on": 0, "their_mean_span": "0.02 eV, or 2% of the shifts' mean size"}, "clean_face's_top_atoms'_binding_energies_in_r²SCAN_eV": ["O bonded to H and Si, 0.3 Å deep: 538.52", "O bonded to 2 Si, 1.3 Å deep: 538.13", "O bonded to 2 Si, 1.9 Å deep: 538.04", "O bonded to 2 Si, 2.9 Å deep: 537.98"], "structure": {"about": "In Å, with z along the outward normal. The atoms with lines are numbered, and the rest of the species and the slab's nearest atoms follow.", "cell_ang": [[12.857, 0.0, 0.0], [-2.052, 12.692, 0.0], [0.0, 0.0, 23.0]], "atoms": ["Cr1 0.00 0.00 0.00", "O2 -0.98 -0.57 2.76", "O3 -2.42 1.79 -0.20", "C4 -0.60 -0.35 1.69", "C5 -1.08 -1.44 -0.59", "O6 0.86 0.47 -1.96", "O -1.81 -2.29 -0.83", "C -1.48 1.12 -0.20", "C 1.47 -1.17 0.35", "O 2.32 -1.88 0.63", "C 0.95 1.50 0.65", "O 1.46 2.45 1.05", "H 1.80 0.66 -1.81", "Si 0.53 -0.12 -3.47", "H -2.97 3.31 -1.27", "H 1.12 4.07 -0.94", "O 1.04 0.97 -4.53", "O 1.34 -1.50 -3.63", "O -1.03 -0.44 -3.63", "H -4.44 -2.76 -1.14", "O -3.16 3.85 -2.04", "O 3.86 0.80 -1.68", "O -2.39 -3.95 -3.42", "O 3.00 2.41 -3.44", "O -3.56 -0.60 -2.97", "O 0.40 4.05 -1.57", "O 0.19 -3.83 -2.97", "O -2.39 1.73 -3.51", "Si 1.81 2.40 -4.54", "H 4.26 -0.05 -1.46", "O -5.13 -2.27 -1.58", "O -1.42 -5.58 -1.65", "O 4.43 -2.59 -2.00", "Si -1.08 -4.83 -3.05"]}, "run_times": ["the ground state of a slab in VASP, in PBEsol and then r²SCAN and then HSE06, with its answer to a field (123 atoms): 1,707 s on 16 vCPUs (Intel Xeon).", "a core hole of a slab in VASP, in PBEsol and then r²SCAN and then HSE06, 6 runs (123 atoms): 941 to 1,519 s each on 16 vCPUs (AMD EPYC, Intel Xeon)."]}